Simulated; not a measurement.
{"formula": "Ag2GeO3", "space_group": "Cmc2_1", "property": "dielectric response", "method": {"name": "r²SCAN perturbation theory, at 0 K", "program": "dft", "known_error": "In our tests against measurements, in r²SCAN, electronic permittivities over 5, in transition metals' compounds, were typically 16% too high (12 crystals), and static ones under 20 in those compounds were 13% off (10, mostly measured at room temperature)."}, "notes": ["The indices and the reflectance, at normal incidence, hold well below the gap and above the vibrations, and the polarisability is by Clausius and Mossotti's relation. A single permittivity is a mean over directions, and the single index and the reflectance follow from the mean electronic permittivity. The principal indices are listed lowest first, and the birefringence is their spread.", "Tensors have x along a and y in the plane of a and b, and a Born tensor is that of the atom at its site's listed position, with a row for each direction of the field. An element's sites are numbered in the structure's order.", "The listed frequencies are harmonic, at Γ and transverse, with each degenerate set given once. Stability away from Γ wasn't calculated.", "The static permittivity is for a cell that keeps its shape, so it leaves out any part from a piezoelectric strain.", "The remaining notes are on the crystal's structure and ground state.", "r²SCAN puts Cu's and Ag's filled d levels too high, so such a compound's gap is typically 0.8 to 1.5 eV too narrow, and can close."], "caution": "Some of these results are doubtful; see the notes after them.", "structure": {"cell": {"a": 9.841, "b": 6.78, "c": 5.134}, "sites": [["Ag", "8b", 0.1498, 0.093, 0], ["Ge", "4a", 0, 0.3605, 0.502], ["O", "4a", 0, 0.4026, 0.1563], ["O", "8b", 0.1485, 0.2372, 0.5809]], "relaxed_in": "r²SCAN", "starting_structure": "a calculated one from the Open Quantum Materials Database"}, "values": {"static_permittivity": 13.8, "electronic_permittivity": 5.27, "ionic_permittivity": 8.5, "refractive_index": 2.3, "principal_refractive_indices": [2.246, 2.266, 2.373], "birefringence": 0.127, "reflectance_below_the_gap": 0.155, "electronic_polarisability_Å3_per_formula_unit": 12.0, "static_permittivity_tensor": [[10.9, 0, 0], [0, 11.1, 0], [0, 0, 19.3]], "electronic_permittivity_tensor": [[5.13, 0, 0], [0, 5.63, 0], [0, 0, 5.04]], "born_charges_e": [{"site": "Ag", "mean": 1.35, "tensor": [[1.09, 0.05, 0.13], [0.07, 1.66, -0.11], [0.06, -0.18, 1.29]]}, {"site": "Ge", "mean": 3.28, "tensor": [[2.9, 0, 0], [0, 3.58, -0.45], [0, 0.29, 3.37]]}, {"site": "O1", "mean": -2.12, "tensor": [[-1.16, 0, 0], [0, -2.57, 0.93], [0, 0.6, -2.62]]}, {"site": "O2", "mean": -1.93, "tensor": [[-1.96, -0.05, -0.07], [0.41, -2.16, 0.1], [-0.11, 0.12, -1.66]]}], "infrared_active_frequencies_cm-1": [41, 49, 76, 84, 91, 102, 106, 112, 158, 212, 242, 257, 258, 265, 332, 367, 380, 387, 449, 523, 717, 741, 746, 770, 797], "permittivity_that_each_adds": [0.36, 3.11, 0.61, 0.24, 0.18, 0.17, 0.07, 0.46, 0.42, 0.04, 0.19, 0.02, 0.0, 0.97, 0.08, 0.46, 0.33, 0.01, 0.14, 0.14, 0.2, 0.13, 0.14, 0.01, 0.02], "other_optical_frequencies_cm-1": [34, 71, 112, 152, 178, 288, 339, 752], "highest_polar_longitudinal_frequency_cm-1": 808}, "ground_state": {"method": "r²SCAN", "program": "dft", "energy_above_hull_meV_per_atom": 41, "magnetic_order": "none"}, "notes_on_the_results": {"notes": ["The k-mesh may be coarse for the vibrations. It wasn't refined further, since a small error in their forces would change the static permittivity by under 4%.", "The least direct gap is only 0.54 eV in r²SCAN, whose gaps are usually too narrow, so the electronic permittivity and the figures that grow with it may be too large. In our tests r²SCAN's ε∞ was 7% above measurement in GaAs, but 29% in Cu₂O, whose band edge has d states.", "Of the 8.50 that the ions add to the mean permittivity, 3.11 comes from the vibration at 49 cm⁻¹ (kinetic energy 69% Ag, 16% O and 15% Ge) and 0.97 from that at 265 cm⁻¹ (66% O and 32% Ge). The lowest vibration that adds 0.1 or more is at 41 cm⁻¹ (90% Ag), and adds 0.36. The polar vibrations' mean frequency, weighted by what each adds and taken over inverse squares, is 69 cm⁻¹.", "The lowest optical vibration's kinetic energy is 96% Ag, and the highest one's 99% O.", "With so narrow a gap the electronic permittivity can be far off.", "The remaining notes are on the crystal's structure and ground state.", "Another structure of this formula, one from the Materials Project in space group P2_12_12_1, lies 26 meV per atom below the crystal."]}, "run_times": {"this_property": ["r²SCAN DFPT Γ-point phonons, permittivity and Born charges with their ground state (12 atoms, 240 k-points, further k-points of its own for the field's response): 2.7 min on 16 vCPUs (AMD EPYC)."]}}